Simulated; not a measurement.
{"film": "amorphous Ga–Zn oxide (Ga:Zn = 1:5)", "defect": "none", "method": "Plane-wave PAW DFT in VASP 6.6.1, with the potentials In_d, Ga_d_GW, Zn, O and H, at 450 eV, in a periodic amorphous cell of about 72 metal atoms, made self-consistent at the one k-point (¼, ¼, ¼). Each run begins with a rough one in PBEsol, which in a charged cell gives a BRMIX warning, as it starts from neutral atoms. Every run is a single point at a structure that r²SCAN relaxed in our DFT code, in a cell that a learned potential had quenched. The O K edge is the absorption of X-rays by one O's 1s electron, in the dipole approximation, as the mean of three polarisations. The cell is made self-consistent, without spin, with a whole 1s electron or half of one taken from that O and from the cell, in the meta-GGA r²SCAN or LAK. With that density held, the empty levels are found at four special k-points. A line's energy is its level, plus the cost in total energy of the whole hole in the same functional, plus one constant for each method, which puts crystalline ZnO's highest peak at 537.6 eV, the median of seven published spectra, which span 1.1 eV. Lines are Gaussians, 1 eV wide at half height, and there are no vibrations or excitations of a second electron. Everything is for 528 to 548 eV. The edge is where the cross-section first reaches 0.25 Mb, the mean energy is weighted by it, and a peak is a maximum that stands out by 3% of the highest. An initial-state shift is the depth of r²SCAN's 1s level with no hole, less the mean in the perfect cell. The O were drawn at random. In, Ga and Zn count as bonded to O within 2.65, 2.35 and 2.5 Å, and to H within 2.45, 2.2 and 2.25, and H to O within 1.3.", "film's_making": "The film is modelled by 7 cubic, periodic and stoichiometric cells of 150 atoms, with no surface and no hydrogen of their own. A learned potential cooled each from a melt, at 30 K/ps from 1,900 to 700 K, at no pressure. Most compositions were cooled more slowly, but those like this one then tend to crystallise. 1 more of this film's cells was dropped for beginning to crystallise. r²SCAN relaxed the cells to zero pressure, though a cube keeps a shear stress of about 1 GPa, and aged them: it put a vacancy (neutral, and +2) or a proton at each O, or a hydride beside each metal atom, relaxed, undid that and relaxed again, and kept any form that was over 0.04 eV lower with no O–O or metal–metal bond. A wider search can still find lower ones. A sputtered or ALD film isn't made so, and its structure may differ.", "known_errors": "At three sites in r²SCAN with a whole hole, a 3×3×3 mesh in place of the four k-points changed the cross-section by 1% on average, and moved the edge and peaks by at most 0.1 eV, though a faint peak can come or go. No larger cell was tried, and no second code has repeated a spectrum.", "lab_check": "Six measured peaks of crystalline β-Ga₂O₃, In₂O₃ and Mg(OH)₂ were compared with our nearest ones. On the scale that we had fixed beforehand, from the highest peaks of ZnO and MgO, r²SCAN's with a whole hole were 1.0 eV off on average, or 30% of the peaks' spacing, which misses our bar of 15%. That matched different peaks of MgO, so after seeing the spectra we set the scale here on ZnO alone. On it the miss is 0.5 eV (15%) with a whole hole in either functional, which is no fresh test. Half a hole does as well on the oxides, but gives no separate first peak in the hydroxide. The heights weren't checked, and we found no measured spectrum of a film like these or of a defect.", "series": "O K edges: perfect cells of amorphous Ga–Zn oxide (Ga:Zn = 1:5)", "cell": {"name": "cell 1", "atoms": "Ga12 Zn60 O78", "side_Å": 12.43, "film's_density_g/cm³": 5.27}, "atoms": [{"O": "atom 75", "neighbours_(and_how_many_O_each_metal_has)": "Ga at 1.78 Å (4 O), Ga at 1.83 Å (4 O), Zn at 2.00 Å (4 O)", "initial-state_shift_in_r²SCAN_eV": 0.18, "cross-section_in_Mb_at_every_0.5_eV_from_528_eV": {"r²SCAN, whole hole": "0.00 0.00 0.00 0.00 0.00 0.00 0.01 0.04 0.12 0.27 0.45 0.61 0.74 0.81 0.79 0.82 0.93 1.10 1.09 0.96 0.88 0.68 0.55 0.55 0.57 0.60 0.62 0.59 0.53 0.48 0.44 0.36 0.34 0.37 0.37 0.33 0.30 0.32 0.37 0.41 0.41"}, "peaks_in_eV_(and_Mb)": {"r²SCAN, whole hole": "536.7 (1.14), 541.0 (0.62), 544.7 (0.38)", "r²SCAN, half a hole": "537.4 (1.21), 540.9 (0.84), 547.3 (0.47)", "LAK, whole hole": "534.4 (0.80), 536.7 (1.10), 541.0 (0.60), 544.8 (0.37)"}, "edge_eV": {"r²SCAN, whole hole": 532.45, "r²SCAN, half a hole": 532.53, "LAK, whole hole": 532.35}, "mean_energy_eV": {"r²SCAN, whole hole": 538.97, "r²SCAN, half a hole": 539.4, "LAK, whole hole": 538.9}}, {"O": "atom 114", "neighbours_(and_how_many_O_each_metal_has)": "Ga at 1.87 Å (4 O), Zn at 2.00 Å (4 O), Zn at 2.06 Å (3 O), Zn at 2.08 Å (4 O)", "initial-state_shift_in_r²SCAN_eV": 0.35, "cross-section_in_Mb_at_every_0.5_eV_from_528_eV": {"r²SCAN, whole hole": "0.00 0.00 0.00 0.00 0.00 0.00 0.01 0.03 0.12 0.32 0.56 0.74 0.81 0.79 0.89 1.07 1.11 1.08 1.14 1.16 1.00 0.89 0.77 0.62 0.51 0.42 0.39 0.35 0.29 0.27 0.27 0.29 0.28 0.26 0.29 0.33 0.32 0.31 0.35 0.38 0.39"}, "peaks_in_eV_(and_Mb)": {"r²SCAN, whole hole": "537.3 (1.18)", "r²SCAN, half a hole": "537.1 (1.40)", "LAK, whole hole": "535.7 (1.12), 537.2 (1.13)"}, "edge_eV": {"r²SCAN, whole hole": 532.35, "r²SCAN, half a hole": 532.24, "LAK, whole hole": 532.23}, "mean_energy_eV": {"r²SCAN, whole hole": 538.44, "r²SCAN, half a hole": 538.79, "LAK, whole hole": 538.39}}, {"O": "atom 121", "neighbours_(and_how_many_O_each_metal_has)": "Ga at 1.91 Å (4 O), Zn at 1.97 Å (4 O), Zn at 2.03 Å (4 O), Zn at 2.03 Å (4 O)", "initial-state_shift_in_r²SCAN_eV": 0.39, "cross-section_in_Mb_at_every_0.5_eV_from_528_eV": {"r²SCAN, whole hole": "0.00 0.00 0.00 0.00 0.00 0.00 0.01 0.03 0.08 0.21 0.35 0.54 0.77 0.86 0.99 1.24 1.37 1.22 1.14 1.23 1.18 0.92 0.64 0.51 0.45 0.40 0.37 0.34 0.30 0.29 0.30 0.33 0.34 0.32 0.30 0.30 0.28 0.27 0.26 0.28 0.29"}, "peaks_in_eV_(and_Mb)": {"r²SCAN, whole hole": "535.9 (1.38), 537.6 (1.24), 543.9 (0.34)", "r²SCAN, half a hole": "537.8 (1.72)", "LAK, whole hole": "535.8 (1.36), 537.6 (1.21), 543.9 (0.34)"}, "edge_eV": {"r²SCAN, whole hole": 532.65, "r²SCAN, half a hole": 532.57, "LAK, whole hole": 532.62}, "mean_energy_eV": {"r²SCAN, whole hole": 538.37, "r²SCAN, half a hole": 538.75, "LAK, whole hole": 538.34}}, {"O": "atom 92", "neighbours_(and_how_many_O_each_metal_has)": "Zn at 1.92 Å (4 O), Zn at 1.97 Å (4 O), Ga at 1.99 Å (5 O), Zn at 2.08 Å (4 O)", "initial-state_shift_in_r²SCAN_eV": -0.09, "cross-section_in_Mb_at_every_0.5_eV_from_528_eV": {"r²SCAN, whole hole": "0.00 0.00 0.00 0.00 0.00 0.00 0.02 0.07 0.16 0.29 0.51 0.85 1.06 1.03 0.89 0.89 0.90 0.80 0.70 0.70 0.71 0.72 0.67 0.67 0.71 0.73 0.66 0.51 0.46 0.48 0.47 0.42 0.36 0.33 0.34 0.36 0.38 0.39 0.39 0.36 0.35"}, "peaks_in_eV_(and_Mb)": {"r²SCAN, whole hole": "534.1 (1.08), 535.8 (0.91), 540.5 (0.73), 546.7 (0.39)", "r²SCAN, half a hole": "534.0 (0.93), 535.8 (1.04), 537.9 (0.90), 540.6 (0.90), 546.4 (0.46)", "LAK, whole hole": "533.9 (0.98), 535.9 (0.88), 540.5 (0.70)"}, "edge_eV": {"r²SCAN, whole hole": 532.35, "r²SCAN, half a hole": 532.31, "LAK, whole hole": 532.17}, "mean_energy_eV": {"r²SCAN, whole hole": 538.82, "r²SCAN, half a hole": 539.12, "LAK, whole hole": 538.76}}, {"O": "atom 123", "neighbours_(and_how_many_O_each_metal_has)": "Ga at 1.92 Å (5 O), Zn at 1.95 Å (4 O), Zn at 2.02 Å (4 O), Zn at 2.15 Å (5 O)", "initial-state_shift_in_r²SCAN_eV": 0.26, "cross-section_in_Mb_at_every_0.5_eV_from_528_eV": {"r²SCAN, whole hole": "0.00 0.00 0.00 0.00 0.00 0.00 0.01 0.04 0.12 0.29 0.52 0.73 0.98 1.27 1.49 1.51 1.21 0.85 0.65 0.57 0.50 0.43 0.40 0.43 0.48 0.50 0.51 0.49 0.44 0.41 0.40 0.39 0.40 0.37 0.32 0.29 0.30 0.33 0.38 0.42 0.43"}, "peaks_in_eV_(and_Mb)": {"r²SCAN, whole hole": "535.3 (1.54), 540.9 (0.51)", "r²SCAN, half a hole": "535.6 (1.70), 540.9 (0.61)", "LAK, whole hole": "535.1 (1.48), 541.1 (0.49)"}, "edge_eV": {"r²SCAN, whole hole": 532.4, "r²SCAN, half a hole": 532.26, "LAK, whole hole": 532.32}, "mean_energy_eV": {"r²SCAN, whole hole": 538.48, "r²SCAN, half a hole": 538.73, "LAK, whole hole": 538.42}}, {"O": "atom 86", "neighbours_(and_how_many_O_each_metal_has)": "Ga at 1.80 Å (4 O), Ga at 1.82 Å (4 O), Zn at 1.96 Å (4 O)", "initial-state_shift_in_r²SCAN_eV": 0.2, "cross-section_in_Mb_at_every_0.5_eV_from_528_eV": {"r²SCAN, whole hole": "0.00 0.00 0.00 0.00 0.00 0.00 0.00 0.02 0.06 0.15 0.31 0.48 0.68 0.88 0.97 1.03 1.07 1.04 1.13 1.23 1.10 0.82 0.65 0.61 0.59 0.55 0.50 0.46 0.39 0.34 0.31 0.31 0.33 0.34 0.33 0.31 0.31 0.31 0.31 0.33 0.36"}, "peaks_in_eV_(and_Mb)": {"r²SCAN, whole hole": "537.5 (1.23)", "r²SCAN, half a hole": "535.8 (1.02), 537.7 (1.58)", "LAK, whole hole": "537.5 (1.20), 544.5 (0.34)"}, "edge_eV": {"r²SCAN, whole hole": 532.82, "r²SCAN, half a hole": 532.94, "LAK, whole hole": 532.76}, "mean_energy_eV": {"r²SCAN, whole hole": 538.76, "r²SCAN, half a hole": 539.26, "LAK, whole hole": 538.72}}, {"O": "atom 130", "neighbours_(and_how_many_O_each_metal_has)": "Zn at 1.91 Å (4 O), Zn at 1.95 Å (4 O), Zn at 2.00 Å (4 O), Ga at 2.08 Å (5 O)", "initial-state_shift_in_r²SCAN_eV": -0.22, "cross-section_in_Mb_at_every_0.5_eV_from_528_eV": {"r²SCAN, whole hole": "0.00 0.00 0.00 0.00 0.00 0.01 0.03 0.08 0.17 0.32 0.47 0.61 0.83 1.08 1.10 0.94 0.80 0.73 0.80 0.90 0.92 0.87 0.77 0.71 0.71 0.70 0.58 0.44 0.38 0.38 0.37 0.37 0.36 0.35 0.32 0.29 0.31 0.32 0.33 0.32 0.32"}, "peaks_in_eV_(and_Mb)": {"r²SCAN, whole hole": "534.7 (1.13), 537.8 (0.92)", "r²SCAN, half a hole": "535.1 (1.04), 537.6 (1.09)", "LAK, whole hole": "534.6 (1.08), 537.8 (0.87)"}, "edge_eV": {"r²SCAN, whole hole": 532.28, "r²SCAN, half a hole": 532.14, "LAK, whole hole": 532.21}, "mean_energy_eV": {"r²SCAN, whole hole": 538.64, "r²SCAN, half a hole": 538.99, "LAK, whole hole": 538.6}}, {"O": "atom 126", "neighbours_(and_how_many_O_each_metal_has)": "Ga at 1.88 Å (4 O), Zn at 2.01 Å (4 O), Zn at 2.06 Å (4 O), Zn at 2.17 Å (4 O)", "initial-state_shift_in_r²SCAN_eV": 0.13, "cross-section_in_Mb_at_every_0.5_eV_from_528_eV": {"r²SCAN, whole hole": "0.00 0.00 0.00 0.00 0.00 0.00 0.01 0.05 0.14 0.33 0.57 0.84 1.08 1.11 1.05 1.01 0.94 0.88 0.92 0.96 0.85 0.74 0.66 0.57 0.49 0.48 0.46 0.43 0.42 0.41 0.41 0.43 0.41 0.37 0.32 0.28 0.28 0.30 0.32 0.32 0.29"}, "peaks_in_eV_(and_Mb)": {"r²SCAN, whole hole": "534.3 (1.12), 537.4 (0.97)", "r²SCAN, half a hole": "537.4 (1.20), 546.6 (0.38)", "LAK, whole hole": "534.2 (1.06), 537.4 (0.94)"}, "edge_eV": {"r²SCAN, whole hole": 532.32, "r²SCAN, half a hole": 532.21, "LAK, whole hole": 532.22}, "mean_energy_eV": {"r²SCAN, whole hole": 538.43, "r²SCAN, half a hole": 538.77, "LAK, whole hole": 538.39}}], "mean_spectrum_of_those_atoms": {"cross-section_in_Mb_at_every_0.5_eV_from_528_eV": {"r²SCAN, whole hole": "0.00 0.00 0.00 0.00 0.00 0.00 0.01 0.04 0.12 0.27 0.47 0.67 0.87 0.98 1.02 1.06 1.04 0.96 0.94 0.96 0.89 0.76 0.64 0.58 0.56 0.55 0.51 0.45 0.40 0.38 0.37 0.36 0.35 0.34 0.32 0.31 0.31 0.32 0.34 0.35 0.36", "r²SCAN, half a hole": "0.00 0.00 0.00 0.00 0.00 0.01 0.04 0.09 0.17 0.28 0.41 0.58 0.72 0.81 0.93 1.07 1.09 1.06 1.13 1.21 1.16 1.00 0.87 0.80 0.76 0.74 0.69 0.60 0.54 0.51 0.48 0.46 0.44 0.41 0.38 0.37 0.36 0.38 0.39 0.39 0.40", "LAK, whole hole": "0.00 0.00 0.00 0.00 0.00 0.00 0.02 0.06 0.15 0.30 0.49 0.69 0.86 0.95 1.00 1.03 1.00 0.92 0.92 0.93 0.85 0.72 0.61 0.55 0.53 0.52 0.49 0.43 0.39 0.37 0.36 0.35 0.34 0.33 0.32 0.31 0.31 0.31 0.33 0.34 0.35"}, "peaks_in_eV_(and_Mb)": {"r²SCAN, whole hole": "535.6 (1.07)", "r²SCAN, half a hole": "535.8 (1.10), 537.6 (1.22)", "LAK, whole hole": "535.5 (1.04)"}, "edge_eV": {"r²SCAN, whole hole": 532.44, "r²SCAN, half a hole": 532.38, "LAK, whole hole": 532.34}, "mean_energy_eV": {"r²SCAN, whole hole": 538.61, "r²SCAN, half a hole": 538.97, "LAK, whole hole": 538.57}}, "run_times": ["r²SCAN ground state, with core levels and field gradients, in VASP (150 atoms): 291 s on 16 vCPUs (Intel Xeon).", "r²SCAN single point with a core hole, and its absorption at that density, in VASP, 8 runs (150 atoms): 1,079 to 1,808 s each on 16 vCPUs (AMD EPYC, Intel Xeon).", "r²SCAN single point with half a core hole, and its absorption at that density, in VASP, 8 runs (150 atoms): 944 to 3,823 s each on 16 vCPUs (AMD EPYC, Intel Xeon).", "LAK single point with a core hole, and its absorption at that density, in VASP, 8 runs (150 atoms): 1,272 to 1,853 s each on 16 vCPUs (AMD EPYC, Intel Xeon).", "LAK ground state, with core levels and field gradients, in VASP (150 atoms): 472 s on 16 vCPUs (AMD EPYC)."]}